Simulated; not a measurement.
{"formula": "BiMnSn2Se5", "space_group": "Cmc2_1", "property": "Bader charges", "method": {"name": "r²SCAN+rVV10, with Bader's analysis of the density", "program": "our DFT code", "known_error": "In our tests on over 100 crystals, our DFT code's and VASP's mean charges of an element differed by 0.01 e in the median, and by about 0.3 e at most, in perchlorates, where our DFT code's match a calculation with all the electrons."}, "notes": ["Sites are numbered by element in the order of the structure's list, and are given only where an element's atoms differ by 0.05 e or more.", "A Bader charge is not an oxidation state: in a salt it's usually smaller, and in an alloy it also counts how the atoms share the space.", "Our own script averages the atoms' charges, and gives any maximum of the density on a bond between two like atoms of a non-metal or metalloid to those atoms.", "Electrons between the atoms, as in an electride, count as an atom's unless the density has a maximum there.", "The values leave out spin–orbit coupling.", "The remaining notes are on the crystal's structure and ground state.", "Without a U, r²SCAN+rVV10 can turn an insulating sulfide or selenide with moments into a metal, as r²SCAN did GaV₄S₈ in our tests, though most such metals had no gap in HSE06 either.", "r²SCAN+rVV10 can give a metal moments that are too large, or that the real one lacks, and can choose the wrong order."], "values": {"mean_charges_e": {"Bi": 1.12, "Mn": 1.07, "Sn": 0.91, "Se": -0.8}, "charges_of_unlike_sites_e": {"Sn1": 0.95, "Sn2": 0.87, "Se1": -0.88, "Se2": -0.74, "Se3": -0.82, "Se4": -0.76, "Se5": -0.8}, "mean_basin_volumes_Å3": {"Bi": 24.3, "Mn": 13.1, "Sn": 24.6, "Se": 31.0}}, "structure": {"cell": {"a": 4.079, "b": 18.445, "c": 12.831}, "sites": [["Bi", "4a", 0, 0.2032, 0], ["Mn", "4a", 0, 0.431, 0.3331], ["Sn", "4a", 0, 0.09, 0.3092], ["Sn", "4a", 0, 0.1434, 0.6547], ["Se", "4a", 0, 0.0321, 0.9369], ["Se", "4a", 0, 0.2895, 0.659], ["Se", "4a", 0, 0.2987, 0.3356], ["Se", "4a", 0, 0.354, 0.0029], ["Se", "4a", 0, 0.4764, 0.6967]], "relaxed_in": "r²SCAN+rVV10", "starting_structure": "a calculated one from the Alexandria database"}, "ground_state": {"method": "r²SCAN+rVV10", "program": "our DFT code", "energy_above_hull_meV_per_atom": 101, "magnetic_order": "ferromagnetic"}, "run_times": {"this_property": ["Our DFT code, r²SCAN+rVV10 single point with Bader charges (18 atoms, 180 k-points, spin-polarised): 3.0 min on 16 vCPUs (AMD EPYC)."]}}